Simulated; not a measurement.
{"material": "amorphous Be₀.₆Nb₀.₄O₁.₆ on GaN", "family": "amorphous insulators on GaN and silicon carbide", "design": {"channel": "GaN", "host": "Be", "guest": "Nb", "share": 0.4, "nitrogen": 0}, "what": "one cell of amorphous Be₀.₆Nb₀.₄O₁.₆", "formula": "Be27Nb18O72", "method": "Quenched from the melt with the learned potential PET-MAD, which also gave the vibrations, and relaxed with its cell in r²SCAN (our DFT code). The gap with vibrations is from one snapshot, so its difference from the gap at rest is noisy. A gap is at Γ. It passes over one filled level for every 20 anions, and up to as many empty ones that are spread over fewer than ten atoms. The optical permittivity is from r²SCAN in VASP.", "check_against_measurements": {"summary": "Barriers for holes were compared with 18 photoemission values from three groups, mostly of simple oxides on GaN. A change of insulator within one group's values was 0.63 eV off, against 1.03 eV for predicting no change, but among the metal oxides alone it was hardly better than predicting no change. Barriers for electrons failed the same check (1.6 eV off, no better than no change), and oxynitrides, the interface's own dipole and the other properties are unchecked.", "properties": {"barrier for holes": {"bar": "missed, with an error in a change of 0.63 eV, where 0.5 was allowed and predicting no change gives 1.03", "least_change_taken_as_resolved": "0.65 eV"}}, "failed": {"barrier for electrons": "an error in a change of 1.63 eV, against a bar of 0.50 and 1.60 for predicting no change"}}, "known_limit": "Against 12 measured cases on GaN and SiC, ten of this method's conduction edges were within about 0.8 eV, as often high as low. MgO's was about 3 eV too low, and that of an oxide of Al and Ti 1.5 eV too high. So a change in the barrier for electrons between insulators was no better than predicting none.", "caveats": ["By our own rule, a cell is partly crystallised if its cations' strongest Bragg peak is over half a perfect crystal's. Glassy ones have 0.15 to 0.4 of it, and some lie between.", "The hybrid's gaps of these glasses can miss those of real films by about 2 eV either way. Silica's is 9.9 eV against a measured 8.9 (Afanas'ev and Stesmans, 2000), and MgO's barriers on GaN are 2.3 eV for holes and 0.1 for electrons, against a measured 1.2 and 2.8 (Supardan and colleagues, 2019)."], "quench_ps": 15.3, "partly_crystallised": false, "density_g_cm3": 3.31, "optical_permittivity_zz": 3.265, "gap_ev": {"r2scan": 4.024, "hse06": 5.108, "dielectric_dependent_pbe0": 6.408, "dielectric_dependent_pbe0_with_vibrations": 5.814}, "cations": {"Be": {"anions_around": 3.556, "median_bond_angstrom": 1.598}, "Nb": {"anions_around": 5.111, "median_bond_angstrom": 1.923}}, "largest_force_left_ev_angstrom": 0.033, "structure_from_learned_potential": {"lattice_angstrom": [[11.578, 0.0, 0.0], [0.0, 11.578, 0.0], [0.0, 0.0, 11.578]], "sites_fractional": [["O", 0.1964, 0.9106, 0.2747], ["Be", 0.1408, 0.0174, 0.7043], ["O", 0.4774, 0.4073, 0.1615], ["O", 0.3648, 0.7058, 0.139], ["Be", 0.2823, 0.3532, 0.4427], ["O", 0.772, 0.5619, 0.4178], ["Be", 0.5994, 0.6342, 0.8949], ["O", 0.0564, 0.438, 0.9822], ["O", 0.6236, 0.0113, 0.4149], ["Be", 0.5177, 0.9086, 0.7049], ["O", 0.0178, 0.6576, 0.8653], ["O", 0.4992, 0.9759, 0.8265], ["O", 0.3281, 0.2339, 0.1148], ["O", 0.4652, 0.6805, 0.8965], ["O", 0.1716, 0.8348, 0.4903], ["O", 0.4679, 0.9551, 0.5872], ["O", 0.7553, 0.0815, 0.1576], ["O", 0.9758, 0.658, 0.2872], ["Be", 0.3242, 0.6545, 0.2553], ["Be", 0.4044, 0.4387, 0.2668], ["O", 0.7053, 0.4323, 0.594], ["O", 0.6558, 0.3039, 0.0463], ["O", 0.4088, 0.0025, 0.1959], ["O", 0.8928, 0.4816, 0.7051], ["O", 0.2892, 0.47, 0.5061], ["Be", 0.6022, 0.516, 0.6508], ["Nb", 0.3617, 0.438, 0.7861], ["O", 0.881, 0.0743, 0.7005], ["Be", 0.2474, 0.2723, 0.2266], ["Be", 0.4507, 0.0857, 0.2851], ["O", 0.8148, 0.7243, 0.7061], ["Nb", 0.9389, 0.6349, 0.7225], ["O", 0.9081, 0.3024, 0.5686], ["Be", 0.4632, 0.6715, 0.7528], ["Nb", 0.4643, 0.2871, 0.0594], ["O", 0.5243, 0.4098, 0.7103], ["O", 0.029, 0.6845, 0.606], ["Be", 0.2896, 0.1476, 0.4206], ["O", 0.0788, 0.0433, 0.4351], ["Nb", 0.3269, 0.8561, 0.5977], ["O", 0.7375, 0.0108, 0.9213], ["O", 0.2137, 0.1581, 0.3044], ["O", 0.2417, 0.9998, 0.6064], ["Nb", 0.3783, 0.7762, 0.0007], ["O", 0.2602, 0.2411, 0.5102], ["Nb", 0.728, 0.1468, 0.0201], ["O", 0.119, 0.1578, 0.6819], ["Be", 0.8336, 0.4042, 0.6118], ["O", 0.4045, 0.0808, 0.4109], ["Be", 0.502, 0.0219, 0.4799], ["Be", 0.6888, 0.7342, 0.7489], ["O", 0.4265, 0.7971, 0.7136], ["O", 0.3748, 0.742, 0.4851], ["O", 0.0426, 0.93, 0.6361], ["O", 0.5258, 0.115, 0.0132], ["Nb", 0.0905, 0.0506, 0.2778], ["Be", 0.865, 0.1042, 0.2393], ["O", 0.2071, 0.6857, 0.3093], ["O", 0.2322, 0.7553, 0.9281], ["O", 0.5533, 0.5426, 0.5149], ["O", 0.2574, 0.5208, 0.8823], ["O", 0.1306, 0.3313, 0.1784], ["Be", 0.223, 0.2351, 0.6356], ["Nb", 0.3989, 0.5805, 0.4927], ["O", 0.275, 0.3303, 0.718], ["O", 0.8673, 0.2053, 0.9937], ["O", 0.105, 0.1963, 0.9694], ["Nb", 0.7391, 0.4554, 0.0487], ["O", 0.332, 0.9383, 0.0176], ["O", 0.7609, 0.5803, 0.1656], ["Be", 0.2804, 0.964, 0.1711], ["Be", 0.4601, 0.9949, 0.0714], ["Be", 0.1286, 0.9633, 0.5263], ["O", 0.8385, 0.9279, 0.5261], ["O", 0.3393, 0.1385, 0.888], ["O", 0.1615, 0.9706, 0.8366], ["O", 0.6414, 0.8605, 0.7289], ["O", 0.7538, 0.8012, 0.3272], ["O", 0.2058, 0.7938, 0.7014], ["Be", 0.193, 0.8075, 0.3605], ["Nb", 0.6481, 0.2112, 0.3821], ["Be", 0.4723, 0.1031, 0.8725], ["Nb", 0.9613, 0.2117, 0.6895], ["O", 0.8832, 0.3813, 0.1375], ["O", 0.9735, 0.3064, 0.8119], ["O", 0.9833, 0.1603, 0.199], ["Nb", 0.6232, 0.2785, 0.6917], ["O", 0.4292, 0.366, 0.9212], ["O", 0.5317, 0.8741, 0.0299], ["O", 0.1246, 0.6228, 0.1116], ["O", 0.605, 0.2036, 0.5447], ["O", 0.7661, 0.2967, 0.7619], ["O", 0.6884, 0.7421, 0.8995], ["O", 0.3852, 0.5761, 0.6864], ["Be", 0.9146, 0.9691, 0.6287], ["Be", 0.8643, 0.3865, 0.8165], ["Be", 0.6754, 0.4743, 0.4643], ["Nb", 0.7789, 0.9534, 0.3868], ["O", 0.3182, 0.3525, 0.3154], ["O", 0.7951, 0.1418, 0.3588], ["O", 0.5483, 0.1868, 0.7911], ["O", 0.4032, 0.5653, 0.3227], ["O", 0.174, 0.0363, 0.1164], ["O", 0.5429, 0.184, 0.2641], ["O", 0.8292, 0.4613, 0.9227], ["Be", 0.1006, 0.7981, 0.6089], ["Be", 0.0997, 0.6504, 0.2391], ["O", 0.6219, 0.5353, 0.9809], ["O", 0.6013, 0.6246, 0.739], ["Be", 0.1947, 0.8369, 0.8279], ["Nb", 0.0106, 0.2998, 0.0848], ["Nb", 0.1243, 0.5761, 0.9622], ["Nb", 0.6306, 0.8956, 0.8962], ["Nb", 0.8181, 0.6501, 0.2979], ["Nb", 0.2107, 0.0806, 0.9583], ["O", 0.9138, 0.9788, 0.288], ["O", 0.6595, 0.367, 0.3781]]}, "structure_after_r2scan": {"lattice_angstrom": [[11.499, -0.023, 0.146], [-0.023, 11.619, 0.021], [0.146, 0.021, 11.52]], "sites_fractional": [["O", 0.1934, 0.9127, 0.2731], ["Be", 0.1362, 0.0156, 0.7065], ["O", 0.483, 0.4095, 0.168], ["O", 0.3659, 0.7006, 0.1406], ["Be", 0.2744, 0.3571, 0.4487], ["O", 0.7642, 0.5639, 0.411], ["Be", 0.6003, 0.632, 0.8926], ["O", 0.0586, 0.4396, 0.9801], ["O", 0.6192, 0.016, 0.4095], ["Be", 0.5171, 0.9054, 0.7048], ["O", 0.0242, 0.657, 0.859], ["O", 0.5002, 0.9728, 0.8276], ["O", 0.3318, 0.2351, 0.1241], ["O", 0.4668, 0.6807, 0.8963], ["O", 0.1735, 0.8382, 0.4896], ["O", 0.4679, 0.956, 0.5873], ["O", 0.7574, 0.08, 0.1552], ["O", 0.9706, 0.6658, 0.2874], ["Be", 0.3242, 0.6527, 0.2608], ["Be", 0.4046, 0.4414, 0.2729], ["O", 0.7081, 0.4293, 0.5894], ["O", 0.6612, 0.3007, 0.0454], ["O", 0.4081, 0.0033, 0.1979], ["O", 0.893, 0.4827, 0.6974], ["O", 0.2782, 0.4729, 0.5124], ["Be", 0.6032, 0.5129, 0.6496], ["Nb", 0.3669, 0.4319, 0.7968], ["O", 0.8777, 0.0741, 0.6989], ["Be", 0.2449, 0.2762, 0.2315], ["Be", 0.4482, 0.0901, 0.2833], ["O", 0.8206, 0.7264, 0.7041], ["Nb", 0.9429, 0.634, 0.7183], ["O", 0.914, 0.3018, 0.5639], ["Be", 0.4634, 0.6707, 0.7526], ["Nb", 0.4715, 0.285, 0.0713], ["O", 0.5295, 0.4074, 0.7172], ["O", 0.0352, 0.6817, 0.5996], ["Be", 0.2865, 0.1536, 0.4248], ["O", 0.0728, 0.0412, 0.4376], ["Nb", 0.3266, 0.857, 0.5975], ["O", 0.741, 0.0054, 0.9204], ["O", 0.2104, 0.1624, 0.3101], ["O", 0.2399, 0.0005, 0.6065], ["Nb", 0.3784, 0.7743, 0.0034], ["O", 0.2561, 0.2444, 0.517], ["Nb", 0.7333, 0.1437, 0.0162], ["O", 0.1164, 0.155, 0.6882], ["Be", 0.8387, 0.4054, 0.6024], ["O", 0.4039, 0.0894, 0.4123], ["Be", 0.4996, 0.0277, 0.4805], ["Be", 0.6914, 0.7325, 0.7452], ["O", 0.4253, 0.7954, 0.7129], ["O", 0.3737, 0.7393, 0.4879], ["O", 0.0392, 0.927, 0.6375], ["O", 0.5274, 0.1111, 0.0133], ["Nb", 0.0889, 0.054, 0.2796], ["Be", 0.8652, 0.1059, 0.2369], ["O", 0.204, 0.6881, 0.3099], ["O", 0.233, 0.7543, 0.9285], ["O", 0.5489, 0.5327, 0.5156], ["O", 0.2678, 0.5199, 0.8955], ["O", 0.1313, 0.3341, 0.1773], ["Be", 0.2219, 0.2349, 0.645], ["Nb", 0.394, 0.5785, 0.5034], ["O", 0.2781, 0.3275, 0.7272], ["O", 0.8735, 0.2025, 0.9901], ["O", 0.1091, 0.1982, 0.9661], ["Nb", 0.7398, 0.4556, 0.0454], ["O", 0.3281, 0.9358, 0.0225], ["O", 0.7628, 0.5842, 0.1574], ["Be", 0.2797, 0.9657, 0.1682], ["Be", 0.4616, 0.9937, 0.0727], ["Be", 0.1275, 0.9639, 0.5271], ["O", 0.8346, 0.9319, 0.5231], ["O", 0.3408, 0.1321, 0.887], ["O", 0.1572, 0.9665, 0.8384], ["O", 0.642, 0.8572, 0.726], ["O", 0.7483, 0.8053, 0.3224], ["O", 0.2039, 0.7931, 0.7019], ["Be", 0.1909, 0.81, 0.3591], ["Nb", 0.6442, 0.211, 0.3772], ["Be", 0.4764, 0.1008, 0.8752], ["Nb", 0.9576, 0.213, 0.6894], ["O", 0.8814, 0.38, 0.1322], ["O", 0.9781, 0.3119, 0.8079], ["O", 0.9841, 0.1629, 0.1978], ["Nb", 0.6281, 0.277, 0.6903], ["O", 0.4338, 0.3571, 0.9281], ["O", 0.5299, 0.8714, 0.031], ["O", 0.1203, 0.6253, 0.1118], ["O", 0.6041, 0.2045, 0.543], ["O", 0.7729, 0.293, 0.7583], ["O", 0.6896, 0.7396, 0.8973], ["O", 0.3861, 0.5719, 0.6908], ["Be", 0.9113, 0.9688, 0.6271], ["Be", 0.8679, 0.3898, 0.8103], ["Be", 0.6715, 0.4717, 0.4609], ["Nb", 0.7755, 0.9551, 0.3838], ["O", 0.3148, 0.3556, 0.321], ["O", 0.7933, 0.1456, 0.3557], ["O", 0.5542, 0.1831, 0.7911], ["O", 0.4012, 0.5655, 0.3289], ["O", 0.1746, 0.0437, 0.1186], ["O", 0.5414, 0.1875, 0.2542], ["O", 0.8321, 0.4638, 0.9175], ["Be", 0.1008, 0.7984, 0.6081], ["Be", 0.0968, 0.6545, 0.2399], ["O", 0.6208, 0.531, 0.9765], ["O", 0.6033, 0.6233, 0.7354], ["Be", 0.1908, 0.8339, 0.8295], ["Nb", 0.0134, 0.301, 0.0825], ["Nb", 0.1264, 0.5784, 0.9624], ["Nb", 0.6318, 0.8923, 0.8941], ["Nb", 0.8124, 0.6543, 0.2921], ["Nb", 0.2091, 0.0776, 0.9564], ["O", 0.9133, 0.9819, 0.2862], ["O", 0.6577, 0.3656, 0.3737]]}, "run_times": ["r²SCAN and HSE06 on the channel's crystal in our DFT code (4 atoms): 11 s on 16 vCPUs (Intel Xeon).", "melt, quench and vibrations of the glass with PET-MAD, 6 runs (117 atoms): 2,895 to 3,634 s each on 4 vCPUs (AMD EPYC).", "r²SCAN relaxation of the glass in our DFT code, 6 runs (117 atoms): 125 to 491 s each on 16 vCPUs (AMD EPYC).", "levels of the glass in our DFT code, once with HSE06 and twice with dielectric-dependent PBE0, 6 runs (117 atoms): 231 to 994 s each on 16 vCPUs (AMD EPYC, Intel Xeon).", "melt and quench of the insulator on the channel with PET-MAD, 10 runs (307 atoms): 1,601 to 3,157 s each on 16 vCPUs (AMD EPYC).", "r²SCAN relaxation of the stack in our DFT code, 10 runs (397 atoms): 401 to 808 s each on 16 vCPUs (AMD EPYC)."]}